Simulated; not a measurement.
{"formula": "CeCd3As3", "space_group": "Cmcm", "property": "magnetic ground state among collinear orders", "method": {"name": "r²SCAN+rVV10", "program": "dft", "known_error": "On compounds of Ce, Yb and the actinides in our tests, it told rightly whether a magnet has a net moment or is an antiferromagnet in 29 of 41, and gave moments to 30 of 43 that have no magnetic order. Its competing phases and elements may have used any of our builds. Put on one zero, their energies agreed within 0.13 meV per atom in nine of ten, but about one magnetic run in fifty ended in another state."}, "notes": ["The moments are spins alone, and a site's is that within a sphere whose radius is about 0.4 of its atom's shortest bond.", "The crystal's relaxation began in space group Ama2 with 14 atoms in the primitive cell, and ended within 0.03 Å of the higher symmetry of space group Cmcm.", "r²SCAN leaves the 4f electron of trivalent Ce at the Fermi level, which can make an insulator a metal. A partly filled 4f shell has several states in r²SCAN, and a calculation can end in one that is up to 0.1 eV per atom above the lowest.", "In our tests on intermetallic compounds and pnictides of trivalent Ce, HSE06 narrowed the gap in over a third, and widened it in most others. So the gap in r²SCAN+rVV10 can be too wide as well as too narrow.", "The nearest spins form triangles, whose three spins can't all be opposed. So a non-collinear order, which this search leaves out, may be lower.", "The moment on Ce is the spin alone, without the orbital moment, which opposes the spin and is usually larger."], "caution": "Some of these results are doubtful; see the notes after them.", "structure": {"cell": {"a": 4.408, "b": 7.647, "c": 21.287}, "sites": [["Ce", "4a", 0, 0, 0], ["Cd", "4c", 0, 0.2724, 0.25], ["Cd", "8f", 0, 0.33, 0.627], ["As", "4c", 0, 0.6043, 0.25], ["As", "8f", 0, 0.3345, 0.0784]], "relaxed_in": "r²SCAN+rVV10", "starting_structure": "a calculated one from the Materials Project"}, "values": {"magnetic_order": "antiferromagnetic", "kind_of_order_is_decided_in_this_method": true, "net_moment_μB_per_formula_unit": 0.0, "site_moments_μB": {"Ce": [1.03, -1.03]}, "list_of_orders": [{"order": "spins opposed in 1/3 of the Ce–Ce pairs at 4.41 Å and none at 10.64 Å", "energy_meV_per_magnetic_atom": -68}, {"order": "spins opposed in 2/3 of the Ce–Ce pairs at 4.41 Å and half at 10.64 Å", "energy_meV_per_magnetic_atom": -1.7}, {"order": "the ground state's order (spins opposed in 2/3 of the Ce–Ce pairs at 4.41 Å and all at 10.64 Å)", "energy_meV_per_magnetic_atom": -1.6}, {"order": "spins opposed in 2/3 of the Ce–Ce pairs at 4.41 Å and none at 10.64 Å", "energy_meV_per_magnetic_atom": -1.5}, {"order": "parallel spins", "energy_meV_per_magnetic_atom": 0}]}, "ground_state": {"method": "r²SCAN+rVV10", "program": "dft", "energy_above_hull_meV_per_atom": 0}, "notes_on_the_results": {"notes": ["By their coarse meshes of k-points, the list's energies can be several meV off.", "Spins are opposed in 2/3 of the Ce–Ce pairs at 4.41 Å. The spins form alternating (011) layers, 3.6 Å apart.", "This is the lowest state found from 11 collinear starts. The list's distances and energies, per Ce, are from rougher runs with fewer k-points, on the structure relaxed from parallel spins. With the two compared states relaxed and with the full k-points, this state lies 1.7 meV per Ce below parallel spins. The order that is lowest in the list ends 0.7 meV per Ce above this one. The list leaves out further states, from −0.2 up.", "The list's differences are far larger than the final runs', so its states probably have other fillings of the orbitals, and those differences aren't couplings of the spins."]}}